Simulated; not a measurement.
{"formula": "MgZn4Ga2", "space_group": "P-1", "property": "electric field gradients and quadrupole couplings", "method": {"name": "r²SCAN", "program": "dft", "known_error": "In our tests on 74 crystals, 83 quadrupole couplings of various elements lay typically 10% from the measured ones, and within 25% four times in five, though small ones can be far off."}, "notes": ["The gradients are for atoms at rest. Vzz is the tensor's principal value of largest size. A coupling is the size of eQVzz/h, for the isotope's tabulated quadrupole moment Q (Stone, IAEA, INDC(NDS)-0833, 2021). A site's number counts its element's sites in the structure's order."], "caution": "Some of these results are doubtful; see the notes after them.", "values": {"sites": {"Mg": {"Vzz_1e21_V_per_m2": -1.49, "asymmetry": 0.33, "isotope": "25Mg", "quadrupole_coupling_size_MHz": 7.19, "highest_NQR_line_MHz": 2.11}, "Zn1": {"Vzz_1e21_V_per_m2": -3.01, "asymmetry": 0.84, "isotope": "67Zn", "quadrupole_coupling_size_MHz": 8.87, "highest_NQR_line_MHz": 2.41}, "Zn2": {"Vzz_1e21_V_per_m2": -3.43, "asymmetry": 0.57, "isotope": "67Zn", "quadrupole_coupling_size_MHz": 10.1, "highest_NQR_line_MHz": 2.88}, "Ga": {"Vzz_1e21_V_per_m2": -7.13, "asymmetry": 0.32, "Vzz_axis": "towards a neighbouring Zn", "isotope": "69Ga", "quadrupole_coupling_size_MHz": 29.5, "highest_NQR_line_MHz": 15.0}}}, "structure": {"cell": {"a": 3.871, "b": 4.564, "c": 7.132, "alpha": 90.21, "beta": 90.93, "gamma": 65.82}, "sites": [["Mg", "1a", 0, 0, 0], ["Zn", "2i", 0.1415, 0.7136, 0.4378], ["Zn", "2i", 0.4264, 0.1367, 0.3129], ["Ga", "2i", 0.295, 0.4363, 0.816]], "relaxed_in": "r²SCAN", "starting_structure": "a calculated one from the Alexandria database"}, "ground_state": {"method": "r²SCAN", "program": "dft", "energy_above_hull_meV_per_atom": 73, "magnetic_order": "none"}, "notes_on_the_results": {"notes": ["By Löwdin's projections, Ga's p orbital along the axis of Vzz holds 1.20 electrons, and the two across it 0.96 each on average. These counts move charge from anions to cations, so they compare only between sites with like neighbours, and to about 0.03 electron. In our tests such counts followed large changes of a gradient, but not always those of about 10%.", "At Mg, Zn1 and Zn2, a coarser mesh of k-points may change the gradient by up to a quarter, or by 0.04 × 10²¹ V/m² where it is small.", "Where the asymmetry is near 1, Vzz's sign and axis say little."]}, "run_times": {"this_property": ["r²SCAN single point with electric field gradients, 2 runs (7 atoms): 30 s (1,904 k-points) and 61 s (3,780 k-points) on 16 vCPUs (AMD EPYC).", "r²SCAN single point (7 atoms, 858 k-points): 13 s on 16 vCPUs (AMD EPYC).", "Together these used 28 vCPU-minutes."]}}